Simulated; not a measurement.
{"material": "amorphous SiO₂/largely crystalline HfO₂ with an oxide layer of 50% Lu and 50% Sc", "family": "dipole layers between amorphous silica and largely crystalline hafnia", "design": {"dopant": "Sc", "codopant": "Lu", "share": 50}, "added_cations_1e14_per_cm2": {"Lu": 3.63, "Sc": 3.63}, "method": "Learned potentials made this structure. NEP89 quenched the two films, and PET-MAD relaxed them, and then, with every mass set to 25 u, melted the middle of the stack at 5000 K, held it at 3200 K for 4.5 ps, cooled it to 1400 K in 9 ps and then to 100 K, and relaxed it. r²SCAN at 500 eV (PAW, Γ point, dipole correction) then relaxed it for up to 12 steps, towards 0.12 eV/Å. Atoms tagged 0 stayed where the potentials put them, and those tagged 2 moved as one body. The undoped stacks' and crystalline oxides' values were calculated beforehand in the DFT code, with the same PAW files. A threshold shift is the vacuum step of a blank, which is the same stack with a layer of HfO₂, less this stack's.", "check_against_measurements": "This method missed its check: for six elements, differences between mean shifts were 0.32 V off, where 0.25 was allowed and predicting no change gives 0.44. That supports a large change's direction, and not its size. The other quantities are unchecked. No measured shift was compared for Lu. Measured with Sc alone, in other stacks: −0.05 V for a whole film of its oxide, with fixed charge taken out (Adachi et al., ECS Transactions 11(4), 157, 2007).", "limits": "There is no silicon channel, gate metal or fixed charge, and the layer was put at the interface by hand. The potentials have no explicit long-range electrostatics. PET-MAD's energies favour large dipoles more than r²SCAN's do, so it probably exaggerates differences between layers. The slab's free faces can set its gap. The melt's height is fixed by an assumed volume for each oxide, which the added thickness mostly repeats.", "note": "This is one small glass. Its step scatters from glass to glass by 0.6 to 1.2 V, depending on the layer, so only the mean of many is a prediction. A state's shares are as the DFT code divides it among the atoms, and another division would give other shares.", "zero_of_the_shifts": "The blank only adds HfO₂ to HfO₂, which should shift nothing, yet its vacuum step lies 0.26 ± 0.05 V from that of the stack with no layer, for an unknown cause. So the zero of these shifts is unsure by about that much, and those from the blank were mostly more negative than the measured ones. This layer's mean shift is negative from the blank and positive from the stack with no layer, so the calculation doesn't show which way it moves a threshold.", "threshold_shift_of_all_cells_V": {"mean": -0.151, "standard_error": 0.079, "cells": 128, "mean_from_the_stack_with_no_layer": 0.113}, "r2SCAN": {"vacuum_step_hafnia_less_silica_eV": -1.886, "slab_gap_eV": 3.9, "highest_filled_state_shares": {"O": 0.92, "Si": 0.0, "Hf": 0.04, "Lu": 0.03, "Sc": 0.01}, "lowest_empty_state_shares": {"O": 0.4, "Si": 0.0, "Hf": 0.6, "Lu": 0.0, "Sc": 0.0}, "threshold_shift_V": 0.458, "largest_force_left_eV_per_angstrom": 0.52, "dopants": {"Lu": {"effective_coordination_number": 5.4, "oxygen_bond_angstrom": 2.219, "share_of_its_oxygens_on_Si": 0.45, "share_of_its_oxygens_on_Hf": 0.55}, "Sc": {"effective_coordination_number": 4.94, "oxygen_bond_angstrom": 2.082, "share_of_its_oxygens_on_Si": 0.47, "share_of_its_oxygens_on_Hf": 0.41}}, "Si_O_Si_bridges": 41, "oxygens_on_one_Si": 14, "O_O_bonds": 0}, "structure_from_the_learned_potentials": {"cell_angstrom": [10.5, 10.5, 29.0], "elements": "O Si Si Si O O O Si O O O Si Si O Si O Si Si Si O Si O O Si O O O Si Si O O O O O Si O O Si O O Si O O O O Si O O Si O O O O Si O Si O O O Si Si O O Si O O O O O O O O O O O O O O O Hf O O O Hf O O O Hf O O Hf O Hf O O O O Hf O O O Hf O O Hf O O Hf Hf Hf O O O Hf O Hf O O O O O Hf Hf Hf Hf O O O Hf Hf O O Hf O O O Hf Hf Hf O Hf O O O O O Lu Sc O O Sc O O Lu O O O O Lu Sc O Sc Lu O", "tags": "00111100000110111001000110100110001110100111110011010100111110001101111012212111111212121221211121122221122121122121221212122111122212221121222111111111111111111111", "positions_angstrom": [[3.377, 3.662, 6.124], [4.443, 4.417, 7.108], [7.201, 6.508, 9.319], [2.908, 0.092, 12.316], [7.865, 2.852, 15.575], [1.885, 6.753, 12.271], [4.053, 10.207, 8.573], [3.452, 9.07, 7.57], [10.32, 10.194, 5.938], [0.429, 7.787, 7.221], [9.6, 4.135, 7.436], [5.673, 8.139, 12.35], [4.79, 10.297, 10.084], [0.727, 4.237, 5.481], [6.512, 3.074, 16.436], [3.812, 0.674, 11.084], [1.157, 8.052, 11.625], [1.226, 7.245, 8.57], [0.24, 4.218, 8.554], [3.348, 4.942, 13.534], [5.361, 7.169, 7.053], [0.87, 9.965, 8.393], [9.397, 2.346, 5.447], [5.198, 10.228, 14.398], [0.748, 1.288, 10.262], [4.699, 8.564, 6.666], [0.514, 3.062, 12.347], [9.644, 3.925, 5.849], [10.428, 0.563, 9.068], [2.187, 9.3, 11.71], [8.95, 0.144, 9.733], [4.219, 6.012, 6.986], [7.773, 5.666, 8.08], [6.551, 6.678, 6.061], [0.861, 2.205, 13.686], [5.211, 3.324, 10.896], [10.4, 3.716, 10.018], [0.819, 9.331, 6.893], [6.791, 4.331, 17.556], [2.749, 7.837, 8.408], [1.814, 3.294, 6.327], [8.313, 7.557, 9.735], [1.854, 1.072, 13.06], [7.098, 7.536, 12.081], [1.593, 8.27, 15.382], [3.357, 6.042, 12.378], [6.019, 4.172, 6.716], [0.948, 5.666, 8.666], [7.642, 1.016, 10.408], [6.252, 0.444, 9.776], [9.992, 1.498, 7.815], [10.324, 8.463, 12.432], [1.41, 1.772, 5.917], [3.894, 3.996, 10.24], [2.364, 9.515, 6.442], [7.235, 5.285, 6.571], [4.45, 7.186, 12.798], [2.522, 3.201, 10.609], [0.76, 7.798, 10.053], [0.979, 2.81, 10.83], [6.795, 3.748, 11.011], [4.112, 3.984, 8.633], [5.928, 7.349, 8.581], [10.37, 1.303, 6.233], [6.891, 5.267, 10.401], [10.352, 9.62, 17.788], [1.483, 3.366, 7.925], [7.826, 0.514, 11.952], [5.133, 9.005, 11.051], [7.654, 2.607, 10.129], [3.72, 5.48, 10.888], [8.346, 4.826, 5.454], [1.88, 5.722, 16.164], [3.354, 5.384, 21.735], [10.353, 0.133, 21.732], [4.927, 9.532, 15.885], [6.852, 7.911, 21.545], [3.268, 9.501, 17.75], [1.508, 1.558, 19.786], [3.246, 8.301, 19.549], [5.167, 4.084, 19.546], [8.488, 1.512, 19.793], [3.398, 4.415, 17.835], [10.354, 3.91, 23.121], [1.557, 9.359, 19.631], [8.602, 2.616, 23.492], [8.569, 4.042, 19.508], [1.603, 1.247, 22.015], [3.83, 10.162, 13.576], [5.102, 7.869, 23.5], [3.354, 3.909, 23.118], [8.62, 9.322, 19.578], [5.105, 1.246, 22.015], [6.807, 9.683, 17.889], [1.577, 6.802, 19.906], [5.035, 9.334, 19.625], [3.352, 2.658, 21.532], [8.661, 0.25, 18.059], [5.173, 1.491, 19.851], [1.607, 5.056, 23.552], [3.353, 0.131, 21.729], [8.603, 6.502, 22.032], [1.602, 2.616, 23.486], [0.054, 4.223, 17.835], [1.639, 5.513, 18.231], [8.604, 10.313, 23.549], [10.354, 5.386, 21.739], [6.881, 8.178, 19.419], [10.352, 9.166, 23.128], [1.59, 0.36, 17.988], [3.273, 7.01, 18.019], [5.103, 2.615, 23.487], [10.346, 2.661, 21.534], [6.862, 2.966, 19.455], [5.104, 5.055, 23.55], [10.342, 8.191, 19.399], [10.344, 7.913, 21.546], [8.6, 7.87, 23.507], [9.936, 1.563, 14.238], [6.852, 2.659, 21.532], [6.869, 7.046, 17.67], [8.603, 1.249, 22.018], [5.008, 0.258, 18.172], [5.105, 6.498, 22.028], [6.855, 3.908, 23.12], [4.572, 6.326, 16.044], [5.191, 6.764, 19.778], [3.4, 1.557, 17.965], [3.354, 7.981, 16.19], [3.353, 9.164, 23.124], [6.855, 5.384, 21.737], [1.604, 10.311, 23.546], [10.361, 2.932, 19.429], [5.102, 10.311, 23.547], [1.6, 7.87, 23.499], [8.605, 5.057, 23.553], [5.103, 5.655, 18.015], [3.392, 2.975, 19.407], [6.853, 9.164, 23.126], [1.664, 4.062, 19.71], [1.603, 6.499, 22.029], [6.854, 0.131, 21.732], [3.351, 7.909, 21.544], [8.591, 6.827, 19.822], [1.332, 3.177, 14.904], [9.4, 5.122, 15.827], [8.672, 5.564, 17.937], [7.732, 1.896, 13.648], [6.064, 1.047, 14.425], [6.101, 9.004, 13.755], [3.364, 4.493, 15.409], [7.295, 3.428, 12.52], [6.527, 1.84, 17.63], [7.268, 8.628, 15.894], [10.497, 6.881, 17.803], [5.089, 3.416, 15.826], [10.141, 1.745, 17.752], [1.437, 0.504, 16.088], [10.421, 9.884, 15.235], [10.02, 3.246, 15.995], [8.443, 10.418, 16.051], [0.134, 6.686, 15.621], [8.572, 8.767, 11.339], [9.182, 8.014, 15.363]]}, "structure_after_r2SCAN": {"cell_angstrom": [10.5, 10.5, 29.0], "elements": "O Si Si Si O O O Si O O O Si Si O Si O Si Si Si O Si O O Si O O O Si Si O O O O O Si O O Si O O Si O O O O Si O O Si O O O O Si O Si O O O Si Si O O Si O O O O O O O O O O O O O O O Hf O O O Hf O O O Hf O O Hf O Hf O O O O Hf O O O Hf O O Hf O O Hf Hf Hf O O O Hf O Hf O O O O O Hf Hf Hf Hf O O O Hf Hf O O Hf O O O Hf Hf Hf O Hf O O O O O Lu Sc O O Sc O O Lu O O O O Lu Sc O Sc Lu O", "tags": "00111100000110111001000110100110001110100111110011010100111110001101111012212111111212121221211121122221122121122121221212122111122212221121222111111111111111111111", "positions_angstrom": [[3.377, 3.662, 6.124], [4.443, 4.417, 7.108], [7.192, 6.513, 9.298], [2.88, 0.131, 12.166], [7.714, 2.717, 15.355], [1.825, 6.857, 12.198], [4.053, 10.207, 8.573], [3.452, 9.07, 7.57], [10.32, 10.194, 5.938], [0.429, 7.787, 7.221], [9.6, 4.135, 7.436], [5.614, 8.112, 12.241], [4.806, 10.315, 10.031], [0.727, 4.237, 5.481], [6.291, 2.912, 16.098], [3.882, 0.732, 11.032], [1.127, 8.161, 11.546], [1.226, 7.245, 8.57], [0.24, 4.218, 8.554], [3.173, 4.897, 13.306], [5.361, 7.169, 7.053], [0.87, 9.965, 8.393], [9.397, 2.346, 5.447], [5.075, 10.267, 14.237], [0.714, 1.3, 10.27], [4.699, 8.564, 6.666], [0.503, 3.155, 12.309], [9.644, 3.925, 5.849], [10.428, 0.563, 9.068], [2.183, 9.373, 11.467], [8.937, 0.139, 9.675], [4.219, 6.012, 6.986], [7.773, 5.666, 8.08], [6.551, 6.678, 6.061], [0.812, 2.176, 13.562], [5.17, 3.384, 10.92], [10.365, 3.713, 10.001], [0.819, 9.331, 6.893], [6.564, 4.156, 17.214], [2.749, 7.837, 8.408], [1.814, 3.294, 6.327], [8.313, 7.564, 9.69], [1.807, 1.11, 12.859], [7.066, 7.548, 12.019], [1.274, 8.145, 14.96], [3.257, 6.066, 12.234], [6.019, 4.172, 6.716], [0.948, 5.666, 8.666], [7.625, 1.026, 10.298], [6.262, 0.42, 9.669], [9.992, 1.498, 7.815], [10.339, 8.69, 12.401], [1.41, 1.772, 5.917], [3.859, 4.014, 10.217], [2.364, 9.515, 6.442], [7.235, 5.285, 6.571], [4.398, 7.149, 12.683], [2.504, 3.199, 10.579], [0.667, 7.823, 10.02], [0.961, 2.831, 10.807], [6.767, 3.768, 10.956], [4.112, 3.984, 8.633], [5.928, 7.349, 8.581], [10.37, 1.303, 6.233], [6.862, 5.291, 10.376], [10.137, 9.432, 17.423], [1.483, 3.366, 7.925], [7.78, 0.488, 11.834], [5.108, 8.998, 10.962], [7.586, 2.617, 10.043], [3.617, 5.539, 10.739], [8.346, 4.826, 5.454], [1.805, 5.823, 15.828], [3.131, 5.206, 21.343], [10.13, -0.045, 21.34], [4.865, 9.668, 15.739], [6.63, 7.733, 21.153], [2.941, 9.221, 17.287], [1.292, 1.385, 19.374], [2.995, 8.156, 19.176], [4.92, 3.903, 19.162], [8.261, 1.328, 19.404], [3.15, 4.208, 17.418], [10.131, 3.732, 22.729], [1.323, 9.203, 19.283], [8.379, 2.438, 23.1], [8.349, 3.848, 19.117], [1.381, 1.069, 21.623], [3.689, 10.113, 13.457], [4.88, 7.691, 23.108], [3.131, 3.731, 22.726], [8.429, 9.151, 19.24], [4.882, 1.068, 21.623], [6.656, 9.517, 17.586], [1.332, 6.632, 19.538], [4.778, 9.145, 19.175], [3.129, 2.48, 21.139], [8.476, 0.068, 17.681], [4.944, 1.321, 19.466], [1.384, 4.878, 23.16], [3.131, -0.047, 21.337], [8.381, 6.324, 21.64], [1.38, 2.438, 23.093], [-0.125, 4.071, 17.493], [1.433, 5.347, 17.915], [8.381, 10.135, 23.157], [10.132, 5.208, 21.347], [6.679, 8.013, 19.056], [10.13, 8.988, 22.735], [1.363, 0.172, 17.545], [3.094, 6.759, 17.759], [4.881, 2.437, 23.095], [10.123, 2.484, 21.142], [6.614, 2.765, 19.076], [4.881, 4.877, 23.158], [10.122, 8.028, 19.022], [10.122, 7.735, 21.154], [8.378, 7.692, 23.115], [9.839, 1.569, 13.996], [6.629, 2.481, 21.14], [6.688, 6.871, 17.317], [8.38, 1.071, 21.625], [4.776, 0.027, 17.696], [4.883, 6.32, 21.636], [6.632, 3.73, 22.728], [4.437, 6.197, 15.74], [5.042, 6.578, 19.425], [3.176, 1.326, 17.559], [2.94, 7.588, 15.86], [3.131, 8.986, 22.732], [6.633, 5.206, 21.345], [1.382, 10.134, 23.154], [10.152, 2.76, 19.058], [4.88, 10.133, 23.154], [1.378, 7.692, 23.107], [8.383, 4.879, 23.161], [4.904, 5.491, 17.674], [3.176, 2.756, 19.006], [6.631, 8.986, 22.734], [1.474, 3.895, 19.37], [1.381, 6.321, 21.637], [6.632, -0.047, 21.34], [3.128, 7.731, 21.151], [8.387, 6.648, 19.446], [1.282, 3.093, 14.822], [9.236, 4.952, 15.489], [8.444, 5.39, 17.588], [7.654, 1.846, 13.458], [5.889, 1.107, 14.07], [5.964, 9.001, 13.63], [3.159, 4.288, 15.139], [7.324, 3.465, 12.435], [6.251, 1.663, 17.243], [7.047, 8.461, 15.591], [10.291, 6.713, 17.424], [4.895, 3.274, 15.446], [9.925, 1.59, 17.377], [1.159, 0.356, 15.661], [10.201, 9.694, 14.71], [9.811, 3.076, 15.728], [8.241, 10.268, 15.66], [-0.12, 6.552, 15.255], [8.534, 8.805, 11.251], [8.935, 7.84, 14.976]]}, "run_times": ["melt and quench of 2 cells with the learned potential PET-MAD, 64 runs (164 atoms): 2,068 to 5,318 s each on 4 vCPUs (AMD EPYC, Intel Xeon).", "r²SCAN relaxation, 128 runs (164 atoms): 130 to 958 s each on 16 vCPUs (AMD EPYC, Intel Xeon).", "HSE06 single point, 4 runs (164 atoms): 495 to 709 s each on 16 vCPUs (AMD EPYC)."]}